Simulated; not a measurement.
{"formula": "La3CuGa2", "space_group": "Pnma", "property": "orbital make-up of the electronic states", "method": {"name": "r²SCAN, with Löwdin's projections of the states", "program": "our DFT code", "known_error": "In our tests on 61 crystals, our DFT code and VASP agreed within 0.05 eV on a centre and 1 point on a share nine times in ten, but another choice of orbitals often changes a share by 10 to 60% of itself, and typically moves a centre by 0.1 eV, or by 0.3 for an early metal's d and 0.7 for a metal's p."}, "notes": ["Our DFT code projects the states on free atoms' orbitals, made orthogonal by Löwdin's method, and our own script averages over energy, so counts and shares are approximate.", "A shell's centre is the mean energy of the middle 80% of its filled states, over all its element's atoms, and its marks are the means around their 10% and 90% points. Its count includes its share of the bonds, so a formally empty shell has one too.", "Energies are from the Fermi level, and states are counted down to −12 eV, or −17 for La 5d, Ga 4s and Ga 4p. A shell may have gaps between its marks, so its centre is a mean and needn't be a level. Weight in a distant band can pull a mark far out, and the centre too.", "Densities of states are of both spins, and are converged to about 5%, except beside narrow peaks and in dips. Those at the Fermi level are averaged over about 0.1 eV, so beside a steep edge they take in its tail.", "The rest of the states lies in shells that aren't named, such as most elements' outer s, or in no orbital, as between the atoms. Most metals' empty p shells aren't projected on, so their neighbours' counts and shares take in part of that weight.", "The d shell of La is wide enough to take in part of the neighbours' states, so its weight in the filled states and at the Fermi level can be too high.", "The f shell of La is empty in the free atom, so its count is mixed in from other states, and its weight in the filled states and at the Fermi level depends much on the projection."], "caution": "The crystal's structure or ground state is in some doubt; see the notes after the results.", "values": {"filled_shells": {"La 5d": {"electrons_per_atom": 2.1, "centre_eV": -1.56, "lower_mark_eV": -5.2, "upper_mark_eV": -0.3}, "La 4f": {"electrons_per_atom": 0.1, "centre_eV": -1.05, "lower_mark_eV": -3.9, "upper_mark_eV": -0.2}, "Cu 3d": {"electrons_per_atom": 9.6, "centre_eV": -3.27, "lower_mark_eV": -3.4, "upper_mark_eV": -2.9}, "Ga 4s": {"electrons_per_atom": 1.2, "centre_eV": -5.87, "lower_mark_eV": -6.6, "upper_mark_eV": -3.5}, "Ga 4p": {"electrons_per_atom": 2.3, "centre_eV": -1.22, "lower_mark_eV": -3.3, "upper_mark_eV": -0.3}}, "states_at_the_fermi_level_per_eV_per_atom": 0.58, "mean_states_per_eV_per_atom_in_ranges_from_the_fermi_level": {"−1.5 to 0 eV": 0.91, "−0.3 to 0 eV": 0.82, "0 to 0.3 eV": 0.83, "0 to 1.5 eV": 0.9}, "shares_at_the_fermi_level_percent": {"La 5d": 55, "Ga 4p": 27, "La 4f": 6, "Cu 3d": 2, "Ga 4s": 1, "the rest": 8}, "states_at_the_fermi_level_per_eV_per_atom_of_its_element": {"La 5d": 0.64, "La 4f": 0.071, "Cu 3d": 0.085, "Ga 4s": 0.014, "Ga 4p": 0.47}}, "structure": {"cell": {"a": 12.201, "b": 4.49, "c": 11.874}, "sites": [["La", "4c", 0.0525, 0.25, 0.1277], ["La", "4c", 0.2212, 0.25, 0.8051], ["La", "4c", 0.3743, 0.25, 0.0577], ["Cu", "4c", 0.1226, 0.25, 0.3749], ["Ga", "4c", 0.3068, 0.25, 0.496], ["Ga", "4c", 0.4805, 0.25, 0.8157]], "relaxed_in": "r²SCAN", "starting_structure": "a calculated one from the Alexandria database"}, "ground_state": {"method": "r²SCAN", "program": "our DFT code", "energy_above_hull_meV_per_atom": 27, "magnetic_order": "ferromagnetic", "kind_of_order_is_decided_in_this_method": false}, "notes_on_the_results": {"notes": ["Within 1.5 eV of the Fermi level the density of states, per eV and atom and averaged over about 0.1 eV, is highest (1.29) at −0.55 eV. It stays above half of that from −1.38 to −0.08 eV. Within 1.5 eV of the Fermi level it is lowest (0.58) at the Fermi level.", "The remaining notes are on the crystal's structure and ground state.", "The magnetic order is undecided, since a rougher run with opposed spins, which are slight within the atomic spheres, ended near or below parallel spins and wasn't followed up. DFT often gives a metal weak moments that the real one lacks, so this one's may not be real."]}, "run_times": {"this_property": ["Our DFT code, r²SCAN single point with density of states, 2 runs (24 atoms, 72 k-points, 540-point k-mesh for the density of states, spin-polarised): 12 to 14 min each on 16 vCPUs (Intel Xeon)."]}}